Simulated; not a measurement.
{"formula": "Al4(P2S6)3", "space_group": "C2", "property": "doping limits", "method": {"name": "r²SCAN+rVV10 supercells of the charged native defects, at one k-point, corrected for their size, and set against HSE06's band edges", "program": "VASP 6.6.1, with our DFT code for the band edges and the permittivity, and pydefect 0.10.1 for the correction", "known_error": "Where two crystals' limits differed by 0.75 eV or more, the one with the lower value had reached the higher measured carrier density in 26 of 26 p-type pairs, mostly against three oxides, and 36 of 47 n-type ones, and in wide gaps the limits can be too hopeful by 0.7 eV or more."}, "notes": ["A limit is the Fermi level at which the first of these native defects costs nothing, and says nothing of whether a dopant dissolves or is shallow.", "The remaining notes are on the crystal's structure and ground state.", "The gap in r²SCAN+rVV10 is typically 20 to 30% too narrow, by our tests."], "values": {"host_band_gap_eV": 3.21, "p_type_limit_above_valence_band_eV": 0.47, "n_type_limit_below_conduction_band_eV": 1.16, "growth_for_these_limits": "the best for each doping"}, "structure": {"cell": {"a": 17.579, "b": 10.152, "c": 6.72, "beta": 106.93}, "sites": [["Al", "2a", 0, 0, 0], ["Al", "2a", 0, 0.3489, 0], ["Al", "4c", 0.1741, 0.5222, 0.0011], ["P", "4c", 0.015, 0.6827, 0.1686], ["P", "4c", 0.1462, 0.1757, 0.8327], ["P", "4c", 0.1881, 0.1874, 0.1693], ["S", "4c", 0.08, 0.8466, 0.2535], ["S", "4c", 0.0773, 0.0158, 0.7556], ["S", "4c", 0.0784, 0.1773, 0.2327], ["S", "4c", 0.0853, 0.5127, 0.2326], ["S", "4c", 0.087, 0.6712, 0.7557], ["S", "4c", 0.0859, 0.3555, 0.7675], ["S", "4c", 0.246, 0.3584, 0.2469], ["S", "4c", 0.2467, 0.1782, 0.7478], ["S", "4c", 0.2485, 0.5214, 0.7483]], "relaxed_in": "r²SCAN+rVV10", "starting_structure": "a calculated one from the Materials Project"}, "ground_state": {"method": "r²SCAN+rVV10", "program": "our DFT code", "energy_above_hull_meV_per_atom": 0, "magnetic_order": "none"}, "notes_on_the_results": {"notes": ["The limits are from vacancies of Al, P and S; the vacancy of a whole P₂S₆ group; interstitial Al, P and S; the antisites Al on P, Al on S, P on Al, P on S, S on Al and S on P. Of the sites of S, only three were calculated. Net charges are in brackets, with any spin. The elements' usual charges are no guide here, so each is taken with its electrons paired at growing charges of both signs, up to one that is too great for it, and beyond 4 only as far as its ions' full charges lead. Unpaired electrons are tried where one of those states has a level for them. A listed state needn't be the defect's stable one anywhere in the gap, and at a high charge may include carriers that the host traps beside it. A defect that rebuilds its bonds in a way that wasn't calculated may cost less, which would make a limit too hopeful. No group was calculated as an interstitial. The supercell has 56 atoms, and its images lie 10.2 Å apart. There, at one mean-value k-point, away from Γ, VASP relaxed 351 defect structures with PBEsol, and then, with r²SCAN+rVV10, each defect's best at each charge that it held. A relaxation stops, often at its first step in the second functional, once it is predicted to gain under 4 meV more in the first or 8 meV in the second, and that gain is counted. One that runs out of steps may have up to 50 meV left. The size correction (after Kumagai and Oba) uses a static permittivity of 4.6 to 11.2 by axis.", "Aligned by the mean electrostatic potential, HSE06's valence-band top lies 0.43 eV below r²SCAN+rVV10's, and its conduction-band bottom 0.21 eV above r²SCAN+rVV10's, whose gap is 2.57 eV with the supercell's settings. The chemical potentials are bounded by the crystal's competing phases, calculated in our DFT code with r²SCAN+rVV10 at 0 K. Any lower form of its own formula is ignored.", "p-type limit: 0.47 eV, counted from the valence-band top into the gap. With the Fermi level there, interstitial Al (3+) costs nothing. This is in the growth that favours p-type doping most, with chemical potentials, counted from the elements at 0 K, of −3.22 eV for Al, −0.40 eV for P and −0.13 eV for S, in equilibrium with solid P₄S₁₀ from the Materials Project and solid Al₂P₄S₁₃ (structure by analogy). The limit depends on how stable solid Al₂P₄S₁₃ really is, for which only a predicted structure was used.", "In that growth, with the Fermi level at the valence-band top, the formation energies, in the order in which the donors would pin it, are −1.42 eV for interstitial Al (3+), −0.60 eV for interstitial P (3+), −0.11 eV for P on Al (2+), −0.15 eV for Al on S (3+), −0.04 eV for interstitial Al (2+, spin 1/2), 0.19 eV for P on S (3+), 0.52 eV for interstitial S (3+, spin 1/2), 0.38 eV for the S vacancy (2+), 0.19 eV for P on Al (+, spin 1/2), 0.44 eV for interstitial S (2+), 0.45 eV for the P vacancy (2+, spin 1/2), 0.49 eV for interstitial P (2+, spin 1/2), 1.13 eV for P on S (4+, spin 1/2), 1.15 eV for interstitial S (4+), 1.17 eV for interstitial P (4+, spin 1/2), 1.80 eV for interstitial P (5+), 0.36 eV for the P vacancy (+), 0.37 eV for the S vacancy (+, spin 1/2), 1.99 eV for P on S (5+), 1.85 eV for Al on P (4+), 1.62 eV for the P vacancy (3+), 1.64 eV for S on P (3+), 1.13 eV for P on S (2+, spin 1/2), 2.44 eV for the P₂S₆ vacancy (4+), 1.86 eV for Al on P (3+, spin 1/2), 1.37 eV for S on P (2+, spin 1/2), 1.37 eV for Al on P (2+), 1.41 eV for Al on S (2+, spin 1/2), 0.88 eV for interstitial S (+, spin 1/2), 1.03 eV for S on P (+), 2.15 eV for the P₂S₆ vacancy (2+), 3.40 eV for the Al vacancy (3+), 1.14 eV for S on Al (+), 2.28 eV for the Al vacancy (2+, spin 1/2), 1.26 eV for P on S (+), 1.39 eV for interstitial Al (+), 1.58 eV for interstitial P (+), 2.26 eV for Al on P (+, spin 1/2), 3.05 eV for Al on S (+) and 3.73 eV for the Al vacancy (+). Where a defect costs more at a greater charge, by these energies it never takes that charge with the Fermi level in the gap. Interstitial Al (3+) has 6 S at 2.44 to 2.49 Å.", "n-type limit: 1.16 eV, counted from the conduction-band bottom into the gap. With the Fermi level there, the Al vacancy (3−) costs nothing. This is in the growth that favours n-type doping most, with chemical potentials, counted from the elements at 0 K, of −2.51 eV for Al, 0.00 eV for P and −0.42 eV for S, in equilibrium with elemental P and solid Al₂S₃ from the Materials Project.", "In that growth, with the Fermi level at the conduction-band bottom, the formation energies, in the order in which the acceptors would pin it, are −3.47 eV for the Al vacancy (3−), −1.75 eV for the Al vacancy (2−, spin 1/2), −0.49 eV for P on S (−), −1.38 eV for S on Al (3−), −0.90 eV for the S vacancy (2−), −2.04 eV for S on Al (5−), −0.73 eV for Al on P (2−), −0.98 eV for P on S (3−), −0.63 eV for P on S (2−, spin 1/2), −0.67 eV for Al on P (3−, spin 1/2), −0.88 eV for Al on P (4−), −0.36 eV for S on Al (2−, spin 1/2), −0.56 eV for P on Al (4−), −0.57 eV for the P vacancy (5−), −0.21 eV for P on Al (2−), −0.24 eV for the P vacancy (3−), 0.14 eV for the S vacancy (4−), 0.05 eV for the S vacancy (−, spin 1/2), 0.23 eV for the S vacancy (3−, spin 1/2), 0.42 eV for S on P (4−, spin 1/2), 0.54 eV for the P vacancy (4−, spin 1/2), 0.47 eV for S on P (3−), 1.10 eV for S on P (5−), 0.49 eV for the P vacancy (2−, spin 1/2), 1.05 eV for interstitial Al (3−), 2.13 eV for S on P (6−, spin 1/2), 1.13 eV for interstitial P (3−), 1.79 eV for interstitial P (4−, spin 1/2), 0.49 eV for the Al vacancy (−), 2.06 eV for Al on S (4−, spin 1/2), 1.71 eV for Al on S (3−), 0.60 eV for P on Al (−, spin 1/2), 4.37 eV for S on P (7−), 1.37 eV for S on P (2−, spin 1/2), 1.51 eV for interstitial Al (2−, spin 1/2), 1.71 eV for interstitial S (2−), 0.88 eV for interstitial P (−), 0.88 eV for the P vacancy (−), 0.92 eV for Al on P (−, spin 1/2), 0.96 eV for S on Al (−), 3.19 eV for the P₂S₆ vacancy (3−, spin 1/2), 4.51 eV for the P₂S₆ vacancy (4−), 2.49 eV for Al on S (2−, spin 1/2), 1.40 eV for S on P (−), 1.87 eV for interstitial Al (−) and 2.83 eV for Al on S (−). Where a defect costs more at a greater charge, by these energies it never takes that charge with the Fermi level in the gap. For the P vacancy (6−), a lower form of the S vacancy (4−), the P₂S₆ vacancy (2−), a lower form of the P₂S₆ vacancy (4−), interstitial S (4−), a lower form of P on Al (4−), P on Al (5−), a lower form of S on P (5−) and a lower form of S on P (7−) there is only a rough estimate from PBEsol, by which each would pin the Fermi level later. Around the Al vacancy (3−), its 6 nearest S (at first 2.47 Å away) move about 0.15 Å outwards.", "HSE06 often falls short in a gap this wide. DD-RSH-CAM, a hybrid whose exact exchange follows the crystal's screening in r²SCAN, puts the band edges 3.7 eV apart, by our DFT code and without spin–orbit coupling. With its edges in place of HSE06's, the same defects would give a p-type limit of 0.70 eV and an n-type limit of 1.43 eV. In our tests on four oxides and nitrides, published n-type limits lay within about 0.2 eV of DD-RSH-CAM's, and three p-type ones between the two hybrids'.", "The S vacancy (4+), the S vacancy (3+), the P₂S₆ vacancy (3+), Al on S (5+), Al on S (4+), P on Al (4+), P on Al (3+), P on S (7+), P on S (6+), S on Al (3+) and S on Al (2+) are left out, since each doesn't hold that charge here, and takes electrons from the valence band or from distant atoms. Interstitial P (2−), interstitial S (−), P on Al (3−) and S on Al (4−) are left out, since each doesn't hold that charge here, and gives electrons to the conduction band or to distant atoms. Whether a defect holds a charge was tested only in PBEsol or r²SCAN, so a state that is left out might be held with the Fermi level between r²SCAN's band edge and HSE06's. A hole or an electron in a wide orbital that is made of a band's own states is taken to move with that band's edge from r²SCAN to HSE06. The formation energies above include that change, which is 1.71 eV for the Al vacancy (+), 0.86 eV for the Al vacancy (3+), 0.86 eV for the P vacancy (3+), 0.43 eV for Al on P (+, spin 1/2) and 0.43 eV for S on P (2+, spin 1/2)."]}, "run_times": {"this_property": ["Our DFT code, r²SCAN single point (28 atoms, 24 k-points): 21 s on 4 vCPUs (AMD EPYC).", "Our DFT code, r²SCAN single point (28 atoms, 60 k-points): 12 s on 16 vCPUs (AMD EPYC).", "Our DFT code, r²SCAN single point with band energies, 3 runs (28 atoms): from 12 s (24 k-points, bands at 17 k-points) to 31 s (24 k-points, bands at 67 k-points) on 16 vCPUs (AMD EPYC), summing to 55 s.", "Our DFT code, HSE06 single point with band energies (28 atoms, 30 k-points, bands at 3 k-points): 3.5 min on 32 vCPUs (AMD EPYC).", "Our DFT code, r²SCAN DFPT Γ-point phonons, permittivity and Born charges with their ground state (28 atoms, 32 k-points, further k-points of its own for the field's response): 3.2 min on 16 vCPUs (AMD EPYC).", "pydefect, finite-size charge corrections, 438 runs: 1 to 5 s each on 4 vCPUs, summing to 16 min.", "Our DFT code, r²SCAN DFPT permittivity and Born charges with their ground state (28 atoms, 32 k-points, further k-points of its own for the field's response): 67 s on 16 vCPUs (AMD EPYC).", "Our DFT code, RPA@r²SCAN dielectric matrix at one q-point with its ground state (28 atoms, 2 k-points, 2,393 empty bands, 100 eV screening cutoff): 2.8 min on 16 vCPUs (AMD EPYC).", "Our DFT code, DD-RSH-CAM single point (28 atoms, 30 k-points): 3.4 min on 32 vCPUs (AMD EPYC).", "Our DFT code, DD-RSH-CAM's screened stand-in single point with band energies (28 atoms, 30 k-points, bands at 3 k-points): 3.8 min on 32 vCPUs (AMD EPYC).", "Its runs, timed or not, include those on the perfect crystal, and any on an element, but not those behind its hull of competing phases."]}}